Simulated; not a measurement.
{"formula": "WFeRhPt", "space_group": "I-4m2", "property": "Bader charges", "method": {"name": "r²SCAN, with Bader's analysis of the density", "program": "our DFT code", "known_error": "In our tests on over 100 crystals, our DFT code's and VASP's mean charges of an element differed by 0.01 e in the median, and by about 0.3 e at most, in perchlorates, where our DFT code's match a calculation with all the electrons."}, "notes": ["A Bader charge is not an oxidation state: in a salt it's usually smaller, and in an alloy it also counts how the atoms share the space.", "Our own script averages the atoms' charges, and gives any maximum of the density on a bond between two like atoms of a non-metal or metalloid to those atoms.", "Electrons between the atoms, as in an electride, count as an atom's unless the density has a maximum there.", "The values leave out spin–orbit coupling.", "The remaining notes are on the crystal's structure and ground state.", "r²SCAN puts the magnetic metals Cr, Fe and Co too low in energy beside many of their compounds, so one that has been made can seem unstable, most of all where that element is among its competing phases.", "r²SCAN can give a metal moments that are too large, or that the real one lacks, and can choose the wrong order."], "values": {"mean_charges_e": {"W": 0.98, "Fe": 0.5, "Rh": -0.5, "Pt": -0.99}, "mean_basin_volumes_Å3": {"W": 13.7, "Fe": 10.3, "Rh": 15.0, "Pt": 17.4}}, "structure": {"cell": {"a": 3.833, "c": 7.676}, "sites": [["W", "2a", 0, 0, 0], ["Fe", "2b", 0, 0, 0.5], ["Rh", "2c", 0, 0.5, 0.25], ["Pt", "2d", 0, 0.5, 0.75]], "relaxed_in": "r²SCAN", "starting_structure": "a calculated one from the Alexandria database"}, "ground_state": {"method": "r²SCAN", "program": "our DFT code", "energy_above_hull_meV_per_atom": 34, "magnetic_order": "ferromagnetic"}, "run_times": {"this_property": ["Our DFT code, r²SCAN single point with Bader charges (4 atoms, 3,456 k-points, spin-polarised): 93 s on 4 vCPUs (AMD EPYC)."]}}